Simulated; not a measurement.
{"formula": "CoGaTeO6", "space_group": "P4_2nm", "property": "electric field gradients and quadrupole couplings", "method": {"name": "r²SCAN+U (U = 2.3 eV on Co)", "program": "dft", "known_error": "In our tests on 74 crystals, none a known magnet or with a U, 83 quadrupole couplings lay typically 10% from the measured ones, but small ones can be far off, and in four salts with nearly degenerate d orbitals Fe's Mössbauer splittings were mostly 1.6 to 3 times too large."}, "notes": ["The gradients are for atoms at rest. Vzz is the tensor's principal value of largest size. A coupling is the size of eQVzz/h, for the isotope's tabulated quadrupole moment Q (Stone, IAEA, INDC(NDS)-0833, 2021). A site's number counts its element's sites in the structure's order.", "Spin–orbit coupling is left out, which can move the gradients at and beside Te. In our tests it moved some heavy elements' by next to nothing, and Bi's in Bi₂Se₃ by over half.", "The remaining notes are on the crystal's structure and ground state.", "In a compound of low-spin Fe, Co or Ni without moments, the gap in r²SCAN+U can be too wide as well as too narrow."], "structure": {"cell": {"a": 4.493, "c": 8.894}, "sites": [["Co", "2a", 0, 0, 0], ["Ga", "2a", 0, 0, 0.3315], ["Te", "2a", 0, 0, 0.6656], ["O", "4c", 0.1907, 0.1907, 0.8341], ["O", "4c", 0.1948, 0.1948, 0.1637], ["O", "4c", 0.1977, 0.1977, 0.5017]], "relaxed_in": "r²SCAN+U (U = 2.3 eV on Co)", "starting_structure": "a guess, made by putting other elements into another crystal's structure, and relaxing or resizing it with learned potentials"}, "values": {"sites": {"Co": {"Vzz_1e21_V_per_m2": -1.47, "asymmetry": 0.24, "isotope": "59Co", "quadrupole_coupling_size_MHz": 14.9, "highest_NQR_line_MHz": 3.18}, "Ga": {"Vzz_1e21_V_per_m2": -2.21, "asymmetry": 0.5, "Vzz_axis": "along c", "isotope": "69Ga", "quadrupole_coupling_size_MHz": 9.13, "highest_NQR_line_MHz": 4.75}, "Te": {"Vzz_1e21_V_per_m2": -3.86, "asymmetry": 0.44}, "O1": {"Vzz_1e21_V_per_m2": -13.7, "asymmetry": 0.59, "isotope": "17O", "quadrupole_coupling_size_MHz": 8.49, "highest_NQR_line_MHz": 2.4}, "O2": {"Vzz_1e21_V_per_m2": -12.9, "asymmetry": 0.79, "isotope": "17O", "quadrupole_coupling_size_MHz": 8.01, "highest_NQR_line_MHz": 2.19}, "O3": {"Vzz_1e21_V_per_m2": -14.1, "asymmetry": 0.69, "isotope": "17O", "quadrupole_coupling_size_MHz": 8.75, "highest_NQR_line_MHz": 2.44}}}, "ground_state": {"method": "r²SCAN+U", "program": "dft", "energy_above_hull_meV_per_atom": 1, "magnetic_order": "none"}, "notes_on_the_results": {"notes": ["By Löwdin's projections, Ga's p orbital along the axis of Vzz holds 0.44 electrons, and the two across it 0.44 each on average. These counts move charge from anions to cations, so they compare only between sites with like neighbours, and to about 0.03 electron. In our tests an imbalance of under 0.2 electron followed the gradient poorly."]}, "run_times": {"this_property": ["r²SCAN+U single point with electric field gradients (18 atoms, 216 k-points): 33 s on 4 vCPUs (AMD EPYC).", "r²SCAN+U single point (18 atoms, 216 k-points): 42 s on 4 vCPUs (AMD EPYC).", "Together these used 5.0 vCPU-minutes."]}}